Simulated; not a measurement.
{"formula": "NbGaSb", "space_group": "P4/nmm", "property": "Mössbauer parameters", "of": {"nucleus": "121Sb"}, "method": {"name": "r²SCAN", "program": "dft", "known_error": "In our tests its isomer shifts missed 16 measured ones by 0.5 mm/s on average, and its quadrupole couplings missed 83 measured ones of various elements, three of them Sb's, by 10% in the median."}, "notes": ["The parameters are for atoms at rest. Velocities are for the γ ray of 37.13 keV. The coupling is eQVzz, for the ground level's tabulated quadrupole moment Q of −543 mb (Stone, IAEA, INDC(NDS)-0833, 2021).", "The isomer shift is against InSb, from the density at the nucleus by a straight line that is fitted to the measured shifts of 16 sites. In our tests that line put InSb itself at +0.47 mm/s, and not at zero. How well it ranks similar crystals hasn't been tested.", "Spin–orbit coupling is left out, which can move the gradients at and beside Sb. In our tests it moved some heavy elements' by next to nothing, and Bi's in Bi₂Se₃ by over half."], "structure": {"origin_choice": 2, "cell": {"a": 3.717, "c": 8.379}, "sites": [["Nb", "2c", 0.25, 0.25, 0.2543], ["Ga", "2a", 0.75, 0.25, 0], ["Sb", "2c", 0.25, 0.25, 0.6182]], "relaxed_in": "r²SCAN", "starting_structure": "a calculated one from the Alexandria database"}, "values": {"sites": {"Sb": {"isomer_shift_mm_per_s": 0.72, "quadrupole_coupling_mm_per_s": -3.52, "Vzz_1e21_V_per_m2": 8.02, "asymmetry": 0, "Vzz_axis": "along c (towards a neighbouring Nb)"}}}, "ground_state": {"method": "r²SCAN", "program": "dft", "energy_above_hull_meV_per_atom": 40, "magnetic_order": "none"}, "notes_on_the_results": {"notes": ["By Löwdin's projections, Sb's valence shell holds 1.52 s and 3.33 p electrons, of which the p orbital along the axis of Vzz holds 1.08 electrons, and the two across it 1.13 each on average. These counts move charge from anions to cations, so they compare only between sites with like neighbours, and to about 0.03 electron. In our tests an imbalance of under 0.2 electron followed the gradient poorly. In a few test crystals an s electron was worth about −19 mm/s of shift, and a p electron +1."]}, "run_times": {"this_property": ["r²SCAN single point with electric field gradients (6 atoms, 3,388 k-points): 11 s on 16 vCPUs (AMD EPYC).", "r²SCAN single point with electric field gradients (6 atoms, 1,620 k-points): 19 s on 4 vCPUs (AMD EPYC).", "r²SCAN single point (6 atoms, 768 k-points): 18 s on 4 vCPUs (AMD EPYC).", "Together these used 5.4 vCPU-minutes."]}}